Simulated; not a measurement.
{"formula": "HfTiCo2Sb2", "space_group": "Pm", "property": "orbital make-up of the electronic states", "method": {"name": "r²SCAN, with Löwdin's projections of the states", "program": "our DFT code", "known_error": "In our tests on 61 crystals, our DFT code and VASP agreed within 0.05 eV on a centre and 1 point on a share nine times in ten, but another choice of orbitals often changes a share by 10 to 60% of itself, and typically moves a centre by 0.1 eV, or by 0.3 for an early metal's d and 0.7 for a metal's p."}, "notes": ["Our DFT code projects the states on free atoms' orbitals, made orthogonal by Löwdin's method, and our own script averages over energy, so counts and shares are approximate.", "A shell's centre is the mean energy of the middle 80% of its filled states, over all its element's atoms, and its marks are the means around their 10% and 90% points. Its count includes its share of the bonds, so a formally empty shell has one too.", "Energies are from the valence-band top, and states are counted down to −12 eV, or −17 for Hf 5d, Ti 3d, Sb 5s and Sb 5p. A shell may have gaps between its marks, so its centre is a mean and needn't be a level. Weight in a distant band can pull a mark far out, and the centre too.", "The shares of the highest filled and the lowest empty state are means over any states that are degenerate with them. Those within 0.3 eV can differ, since a flatter band nearby can outweigh that state.", "The rest of the states lies in shells that aren't named, such as most elements' outer s, or in no orbital, as between the atoms. Most metals' empty p shells aren't projected on, so their neighbours' counts and shares take in part of that weight.", "These states are calculated without spin–orbit coupling, which would split Hf 5d and Sb 5p.", "The remaining notes are on the crystal's structure and ground state.", "r²SCAN puts the magnetic metals Cr, Fe and Co too low in energy beside many of their compounds, so one that has been made can seem unstable, most of all where that element is among its competing phases.", "The gap in r²SCAN is typically 20 to 30% too narrow, by our tests."], "values": {"filled_shells": {"Hf 5d": {"electrons_per_atom": 3.2, "centre_eV": -2.18, "lower_mark_eV": -6.7, "upper_mark_eV": -0.3}, "Ti 3d": {"electrons_per_atom": 2.9, "centre_eV": -1.39, "lower_mark_eV": -4.3, "upper_mark_eV": -0.2}, "Co 3d": {"electrons_per_atom": 8.1, "centre_eV": -1.26, "lower_mark_eV": -2.9, "upper_mark_eV": -0.5}, "Sb 5s": {"electrons_per_atom": 1.5, "centre_eV": -9.95, "lower_mark_eV": -10.8, "upper_mark_eV": -7.2}, "Sb 5p": {"electrons_per_atom": 3.7, "centre_eV": -3.44, "lower_mark_eV": -5.2, "upper_mark_eV": -0.9}}, "shares_within_0.3_eV_of_the_valence_band_top_percent": {"Co 3d": 40, "Ti 3d": 24, "Hf 5d": 17, "Sb 5p": 11, "the rest": 7}, "shares_within_0.3_eV_of_the_conduction_band_bottom_percent": {"Co 3d": 47, "Ti 3d": 28, "Hf 5d": 13, "Sb 5p": 10, "the rest": 2}, "shares_of_the_highest_filled_state_percent": {"Co 3d": 63, "Sb 5p": 11, "Ti 3d": 10, "Hf 5d": 9, "the rest": 7}, "shares_of_the_lowest_empty_state_percent": {"Co 3d": 55, "Ti 3d": 21, "Hf 5d": 13, "Sb 5p": 9, "the rest": 1}}, "structure": {"cell": {"a": 8.407, "b": 4.205, "c": 12.608, "beta": 109.46}, "sites": [["Hf", "1a", 0, 0, 0], ["Hf", "1a", 0.2498, 0, 0.4984], ["Hf", "1a", 0.502, 0, 0.0013], ["Hf", "1b", 0.1242, 0.5, 0.7482], ["Ti", "1a", 0.7509, 0, 0.5003], ["Ti", "1b", 0.376, 0.5, 0.2514], ["Ti", "1b", 0.6269, 0.5, 0.7504], ["Ti", "1b", 0.8761, 0.5, 0.2501], ["Co", "1a", 0.0563, 0, 0.6211], ["Co", "1a", 0.3161, 0, 0.1292], ["Co", "1a", 0.5669, 0, 0.625], ["Co", "1a", 0.8148, 0, 0.1298], ["Co", "1b", 0.1873, 0.5, 0.3711], ["Co", "1b", 0.4418, 0.5, 0.873], ["Co", "1b", 0.687, 0.5, 0.3752], ["Co", "1b", 0.9326, 0.5, 0.8732], ["Sb", "1a", 0.1258, 0, 0.2498], ["Sb", "1a", 0.3797, 0, 0.7485], ["Sb", "1a", 0.6273, 0, 0.254], ["Sb", "1a", 0.8704, 0, 0.7476], ["Sb", "1b", 0.2521, 0.5, 0.0025], ["Sb", "1b", 0.505, 0.5, 0.5001], ["Sb", "1b", 0.7515, 0.5, 0.0019], ["Sb", "1b", 0.9942, 0.5, 0.4957]], "relaxed_in": "r²SCAN", "starting_structure": "a calculated one from the Open Quantum Materials Database"}, "ground_state": {"method": "r²SCAN", "program": "our DFT code", "energy_above_hull_meV_per_atom": 9, "magnetic_order": "none"}, "run_times": {"this_property": ["Our DFT code, r²SCAN single point with density of states (24 atoms, 72 k-points, 455-point k-mesh for the density of states): 4.6 min on 16 vCPUs (AMD EPYC)."]}}